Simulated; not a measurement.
{"formula": "Li3CeSb2", "space_group": "P-3m1", "property": "refractive index and optical absorption", "method": {"name": "r²SCAN by independent particles, moved to HSE06's gap, without excitons, local fields, phonons or spin–orbit coupling", "program": "dft", "known_error": "We have no test on magnets, and in our tests on 54 other crystals with direct gaps over 1.2 eV, it missed the refractive index measured below the gap by 3% on average."}, "notes": ["In a magnet one shift for all transitions is crude, and those within an ion's own shell, which colour many such crystals, are missing. If p, d or f levels of Sb form a band edge, spin–orbit coupling mixes them, which can brighten a weak or forbidden transition, though not one that parity forbids, and can shrink the spread between polarisations. r²SCAN misplaces the f levels of Ce, so the transitions from or to them are unreliable.", "Spin–orbit coupling, which is left out, splits a partly filled f shell, and may change the gap and this spectrum markedly.", "The onsets share the error of HSE06's gap. We have no test on such magnets, and in our tests on 44 magnetic insulators of 3d metals HSE06 missed the measured gap by 0.7 eV on average.", "The remaining notes are on the crystal's structure and ground state.", "r²SCAN leaves the 4f electron of trivalent Ce at the Fermi level, which can make an insulator a metal. A partly filled 4f shell has several states in r²SCAN, and a calculation can end in one that is up to 0.1 eV per atom above the lowest.", "In our tests on intermetallic compounds and pnictides of trivalent Ce, HSE06 narrowed the gap in over a third, and widened it in most others. So the gap in r²SCAN can be too wide as well as too narrow.", "r²SCAN can choose the wrong magnetic order, or give one to a crystal that really has none."], "caution": "Some of these results are doubtful; see the notes after them.", "values": {"refractive_index_at_long_wavelengths": 3.45, "electronic_permittivity": 11.9, "refractive_index_at_589_nm": 3.89, "refractive_index_at_589_nm_by_polarisation": {"across c": 4.04, "along c": 3.58}, "birefringence_at_long_wavelengths": 0.004, "birefringence_at_589_nm": 0.494, "abbe_number": null, "onset_of_direct_absorption_at_1_per_μm_eV": 1.4, "onset_above_band_gap_eV": 0.9, "onset_of_direct_absorption_at_10_per_μm_eV": 1.63, "direct_absorption_at_589_nm_per_μm": 31, "efficiency_of_an_ideal_solar_cell_0.5_μm_thick_by_direct_absorption_percent": 8.2}, "structure": {"cell": {"a": 4.619, "c": 7.419}, "sites": [["Li", "1a", 0, 0, 0], ["Li", "2d", "1/3", "2/3", 0.1426], ["Ce", "1b", 0, 0, 0.5], ["Sb", "2d", "1/3", "2/3", 0.7562]], "relaxed_in": "r²SCAN", "starting_structure": "a calculated one from the Materials Project"}, "ground_state": {"method": "r²SCAN", "program": "dft", "energy_above_hull_meV_per_atom": 0, "magnetic_order": "antiferromagnetic"}, "notes_on_the_results": {"notes": ["Every transition is moved up by 0.31 eV, which makes the least direct gap 0.91 eV, as in HSE06. The band gap in HSE06 is 0.50 eV, and without phonons nothing is absorbed between the two.", "The transition across r²SCAN's least direct gap is weak: its Kane energy 2|p|²/m is 0.04 eV, as a mean over polarisations (0.07 across c and 0.00 along c). That is summed over the 2 transitions within about 0.03 eV of the lowest. The first transition at that point whose mean Kane energy is 1 eV or more lies 0.52 eV higher.", "Direct absorption that is under 1 per μm, but can still matter in a thick piece, begins at the least direct gap of 0.91 eV.", "Some polarisation reaches 1 per μm at 1.26 eV, and at 1.43 eV all of them do, a spread of 0.18 eV. By axis, it is first reached at 1.27 eV across c and 1.40 eV along c. In between, the strongest absorption falls back to 1.1 per μm, at 1.37 eV.", "Up to 8 eV, the mean ε₂, smoothed, has peaks of 13 at 2.5 eV and 11 at 4.2 eV.", "Light of 589 nm lies above the direct gap, so the index there is the real part of a complex one, which we haven't tested and which can change fast with the wavelength. The mean index doesn't rise from 656 nm to 486, where it is 4.24 and 3.57, so it has no Abbe number.", "Sunlight (AM1.5G) offers 66.7 mA/cm² above the band gap of 0.50 eV, of which a film 500 nm thick on a mirror, with no reflection at its front, absorbs 38.8 by direct transitions. With only the radiative loss of a perfect absorber with that gap, a film's efficiency would be 8.2%. With so indirect a gap a real film also absorbs with a phonon's help, as silicon does, and could be far more efficient.", "The order of its spins splits polarisations that the given structure makes alike, so the spread of the onsets is unsure, and the birefringence may owe something to that order."]}, "run_times": {"this_property": ["HSE06 single point with band energies, 2 runs (12 atoms, 45 k-points, bands at 7 k-points, spin-polarised): 4.7 to 6.5 min each on 16 vCPUs (AMD EPYC).", "PBEsol+U single point, 2 runs (12 atoms, 8 k-points, spin-polarised): 7 to 55 s each on 4 vCPUs (AMD EPYC).", "PBEsol+U search for the lowest filling of the orbitals (12 atoms, 8 k-points, spin-polarised, light settings): 52 s on 4 vCPUs (AMD EPYC).", "r²SCAN single point with independent-particle optics, 2 runs (12 atoms, 160 k-points, spin-polarised): 29 s (1 k-point for the optics, 42 empty bands) and 10 min (76 empty bands) on 16 vCPUs (AMD EPYC).", "Together these used 5.9 vCPU-hours."]}}